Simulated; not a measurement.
{"reaction": "[In(C₃H₄N₂)₂(H₂O)₄]³⁺ ⇌ [In(C₃H₄N₂)₂(OH)(H₂O)₃]²⁺ + H⁺", "what": "Loss of a proton from In(III) with 2 × imidazole, at a net charge of +3", "ligand": {"name": "imidazole", "as_a_neutral_molecule": "C₃H₄N₂", "SMILES_without_its_movable_protons,_and_with_its_donors_numbered": "c1c[n-:1]c[n:2]1"}, "about": "An equilibrium in water at 25 °C and infinite dilution, of the sort that decides what wet etches, cleans and polishes dissolve and keep in solution. A complex here has one central atom, and is given in its lowest form found, with whatever number of bound waters that has. Ions and ligands are crossed to fill series, so many of these species would really precipitate, polymerise or react further, or form too slowly to be seen, and none of that is considered.", "series": ["Loss of a proton from M(III) with 2 × imidazole, at a net charge of +3", "Loss of a proton from In(III) with 2 × L, at a net charge of +3", "Loss of a proton from In(III) with n × imidazole, at a net charge of +3", "Loss of a proton from In(III) with 2 × imidazole, at a net charge of q"], "method": {"solvent": "There are two models of the water, both inside a continuum. The fuller one gives each solute 12 explicit outer waters, beyond any that are bound to its centre. The other has no outer waters. The continuum has no hydrogen bonds, and hydrates small or highly charged ions too weakly, so without outer waters a reaction that neutralises charge is often too favourable by many powers of ten.", "structures": "The learned potential OrbMol-v2, with a cheap continuum and corrections from DFT, searched the number of bound waters, the donors, the protons' places, the shape and the conformation. The lowest forms were then relaxed in B3LYP-D4 by PySCF, in C-PCM water with SMD's radii, with def2-SVP on H to F, def2-TZVP on heavier atoms (less the main groups' f functions), and diffuse functions on N, chalcogens and halogens. They were ranked by their free energy in ωB97M-V, the main method, less 8 kJ/mol for each bound water, which is our estimate of its gain from outer waters. The lowest was given outer waters, as were any close second and any likely form with one or two more bound waters, which may last only among outer ones. The lowest of those was then taken, by that method and the potential's vibrations, or by DFT's own where those were in doubt. It's used in every method. The model with no outer waters uses the form from which that cluster was begun, which needn't be its own lowest. Except under its clusters, a species is described below as it is with no outer waters.", "outer_waters": "The learned potential searched about 250 arrangements of the outer waters on that form, and B3LYP-D4 relaxed the whole of the likeliest cluster in which the solute keeps its protons and ligands. Its vibrations are from one-sided differences of DFT's forces, less the potential's estimate of their anharmonic error. A solute X has the chemical potential of X(H₂O)₁₂, less that of (H₂O)₁₂ at a twelfth of the liquid's concentration. One minimum so stands for the liquid's many arrangements. Bound waters may come off as it relaxes, which leaves more than 12 outer ones, and those further ones are subtracted at water's own chemical potential. The solute's conformation isn't searched again among the waters, so it may keep an inner hydrogen bond that they would really open. A free ligand, or an ion with only water's ligands, usually has the mean of two or three independent searches. Any CCSD(T) value with outer waters is ωB97M-V's, plus what CCSD(T) changes in the reaction without them, in which each proton is for this counted as H₃O⁺ less H₂O. There is none if a species has another form among the waters.", "free_energies": "All methods share the terms for nuclear motion: a rigid rotor with B3LYP-D4's unscaled harmonic vibrations, from differences of its forces, with Grimme's free-rotor entropy for modes under about 100 cm⁻¹. Small imaginary wavenumbers, which waters' nearly free turns often give, count as real. The terms include the spin's multiplicity and the symmetry number, which for a complex and its clusters is that of its donors on the nearest ideal polyhedron, halved if it's chiral and its ligand isn't. A linear complex has the whole molecule's, if that is larger. Other forms, conformers and orbital degeneracy aren't counted. Solutes are at 1 mol/L, and water is the pure liquid.", "energies": "Final energies are single points by PySCF, in the def2-TZVPD basis with density fitting, in SMD's continuum of water at 25 °C, with SMD18's radii for Br and I and at least 2 Å for each metal. Elements past Kr have def2's scalar-relativistic core potentials, and there is no other relativity, no spin–orbit coupling and no counterpoise correction. The second continuum is C-PCM, with 1.2 times the van der Waals radii (1.32 Å for H, and at least 2.4 Å for metals) and no surface tensions. The values in a vacuum are on the same structures. There most ions with two or more negative charges don't bind their last electrons, which only the basis holds in.", "water": "With outer waters, a water molecule's chemical potential is the step from (H₂O)₁₂ to (H₂O)₁₃, by the means of about 16 searches of each. Without them, it's that of one molecule in the continuum, at 55.34 mol/L.", "protons": "With outer waters, the proton's chemical potential is calculated, as the step from (H₂O)₁₂ to H⁺(H₂O)₁₂. Without them it isn't calculated: its hydration free energy is −1112.5 kJ/mol, which Tissandier and colleagues derived from measurements (as given by Kelly, Cramer and Truhlar, J. Phys. Chem. B 111, 408).", "properties": "Charges, spins and Wiberg's bond orders are of ωB97M-V's orbitals in SMD, in intrinsic atomic orbitals that are built on the free atoms' Hartree–Fock orbitals. The frontier levels are that calculation's too, where the lowest empty one is often a diffuse state, and the dipole is about the centre of mass.", "tests": "Of 464 species that were searched again with twice the starts, 13 came out over 14 kJ/mol lower with outer waters, which is 2.5 powers of ten in a constant, and 13 as much higher. The largest fall was 25 kJ/mol. Of 925 searches of outer waters on ions that had several, 1 ended over 25 kJ/mol above their middle one, or the lower of two. Such a stray is left out, but wouldn't be noticed in a complex with a ligand, which nearly always has only one. In 189 reactions with no outer waters, ωB97M-V/def2-QZVPPD was 2.9 kJ/mol from the main method on average (4.2% of their free energies' mean size). In 189 reactions with no outer waters, ωB97M-V by Psi4 was 0.9 kJ/mol from the main method on average (1.3% of their free energies' mean size).", "runs": "The runs below include those on rival forms, whose warnings needn't apply to the forms that are used."}, "doubts": ["Some of these results are doubtful; see the notes after them."], "results": [{"model": "with 12 outer waters", "equation": "[In(C₃H₄N₂)₂(H₂O)₄]³⁺ ⇌ [In(C₃H₄N₂)₂(OH)(H₂O)₃]²⁺ + H⁺", "known_error": "Against 183 pKa values of complexes and oxoacids that were measured, or follow from measured constants, ωB97M-V's values with 12 outer waters were 1.6 powers of ten off on average (26% of their mean size), with a mean error of −0.3. The other methods' average misses were: PBE0-D3(BJ) 2.2, r²SCAN-D4 2.6, CCSD(T) 2.1 (on 81). Between like-charged cases that differ only in the ion or the ligand, the 1548 changes were off by 55% of their measured mean size, and 90% of the 1221 of a power of ten or more had the right sign. Within one oxidation state, the 563 changes were off by 80% of their measured mean size, and 85% of the 362 of a power of ten or more had the right sign. The check of ωB97M-V, whose marks were 2 powers of ten, 50% and 85%, was missed. For the 15 with this case's charges, the mean error was −0.6, with a standard deviation of 1.4. For the 5 with this ion, the mean error was +0.8, with a standard deviation of 1.8. Too few have this ligand to give an error for those.", "scatter": "Independent searches of one solute's outer waters scatter by about 6 kJ/mol, which here is a standard deviation of about 1.4 in the value.", "pKa": {"ωB97M-V": 4.5, "PBE0-D3(BJ)": 3.6, "r²SCAN-D4": 2.5}, "agreement": "The 3 methods agree in sign, and span 2.0, or 44% of ωB97M-V's value. They share the structures and the model of the water, whose errors aren't in that spread."}, {"model": "with no outer waters", "equation": "[In(C₃H₄N₂)₂(H₂O)₄]³⁺ ⇌ [In(C₃H₄N₂)₂(OH)(H₂O)₃]²⁺ + H⁺", "known_error": "Against 184 pKa values of complexes and oxoacids that were measured, or follow from measured constants, ωB97M-V's values with no outer waters were 3.7 powers of ten off on average (61% of their mean size), with a mean error of −1.6. The other methods' average misses were: PBE0-D3(BJ) 3.7, r²SCAN-D4 3.6, LC-ωPBE-D3(BJ) 3.8, CCSD(T) 4.3 (on 98). Between like-charged cases that differ only in the ion or the ligand, the 1583 changes were off by 91% of their measured mean size, and 87% of the 1256 of a power of ten or more had the right sign. Within one oxidation state, the 564 changes were off by 118% of their measured mean size, and 85% of the 363 of a power of ten or more had the right sign. The check of ωB97M-V, whose marks were 2 powers of ten, 50% and 85%, was missed. For the 15 with this case's charges, the mean error was −6.8, with a standard deviation of 3.8. For the 5 with this ion, the mean error was −3.0, with a standard deviation of 2.6. Too few have this ligand to give an error for those.", "pKa": {"ωB97M-V": -1.4, "PBE0-D3(BJ)": 1.4, "r²SCAN-D4": -0.2, "LC-ωPBE-D3(BJ)": 1.7}, "agreement": "The 4 methods differ in sign, and span 3.1, or 221% of ωB97M-V's value. They share the structures and the model of the water, whose errors aren't in that spread.", "in_another_continuum": {"ωB97M-V in C-PCM": -6.9}}], "free_energy's_parts_kJ_per_mol": {"ωB97M-V energy in a vacuum": 340.9, "ωB97M-V SMD solvation": 827.8, "the protons' cited hydration": -1112.5, "B3LYP-D4 nuclear motion, with spin and symmetry": -64.1, "total with no outer waters": -7.8, "ωB97M-V change to the model with outer waters": 33.7, "total with 12 outer waters": 25.9}, "species": [{"species": "[In(C₃H₄N₂)₂(H₂O)₄]³⁺", "spin": "singlet", "coordination_number": 6, "shape": "octahedral", "opposite_each_other": ["H₂O and H₂O", "H₂O and H₂O", "ring N of C₃H₄N₂ and ring N of C₃H₄N₂"], "bonds_to_the_centre": [{"donor": "ring N of C₃H₄N₂", "B3LYP-D4_lengths_Å": [2.164, 2.165], "ωB97M-V_bond_orders": [0.45, 0.45]}, {"donor": "H₂O", "B3LYP-D4_lengths_Å": [2.253, 2.258, 2.259, 2.26], "ωB97M-V_bond_orders": [0.29, 0.29, 0.28, 0.29]}], "ωB97M-V_charges_e": {"In": 1.62, "C₃H₄N₂, on average": 0.33, "H₂O, on average": 0.18}, "the_ligands'_movable_protons_are_on": {"ring N": 2}, "most_positive_proton": {"on": "O", "ωB97M-V_charge_e": 0.443, "B3LYP-D4_bond_length_Å": 0.973}, "ωB97M-V_levels_eV": {"highest filled": -9.671, "lowest empty": 0.139}, "ωB97M-V_dipole_D": 3.18, "ωB97M-V_SMD_solvation_energy_kJ_per_mol": -1611.7, "B3LYP-D4_zero_point_energy_kJ_per_mol": 648.5, "symmetry_number": 8, "searched": {"relaxations by the learned potential": 660, "constitutions ranked by DFT": 18, "forms that DFT began to relax": 10}, "other_forms": [{"form": "[In(C₃H₄N₂)₂(H₂O)₅]³⁺", "spin": "singlet", "shape": "pentagonal bipyramidal", "donors": {"ring N of C₃H₄N₂": 2, "H₂O": 5}, "the_ligands'_movable_protons_are_on": {"ring N": 2}, "free_energy_above_it_with_no_outer_waters_kJ_per_mol": {"ωB97M-V": 8.1, "PBE0-D3(BJ)": 14.5, "r²SCAN-D4": 7.4, "LC-ωPBE-D3(BJ)": 16.6}}], "B3LYP-D4_harmonic_wavenumbers_cm⁻¹": "71i 34 39 43 46 57 86 88 112 114 117 135 152 159 165 176 182 189 205 208 282 293 328 330 337 451 477 480 497 625 626 654 654 673 689 693 696 704 710 765 767 868 870 896 897 932 932 968 970 1076 1077 1102 1103 1140 1142 1210 1211 1286 1287 1372 1374 1462 1464 1546 1548 1582 1587 1587 1592 1601 1606 3277 3280 3289 3292 3297 3298 3585 3586 3726 3726 3728 3729 3800 3800 3801 3803", "B3LYP-D4_atoms_Å": "In 0.000 0.000 0.000; C 1.835 2.555 0.504; C 3.090 3.038 0.249; N 3.740 2.048 -0.456; C 2.910 1.008 -0.618; N 1.740 1.286 -0.043; H 1.005 3.015 1.035; H 3.569 3.980 0.501; H 3.167 0.089 -1.141; C -3.131 -2.925 0.693; C -1.951 -2.307 1.009; N -1.719 -1.315 0.071; C -2.732 -1.333 -0.795; N -3.597 -2.295 -0.441; H -3.671 -3.742 1.165; H -1.263 -2.497 1.828; H -2.854 -0.679 -1.655; O 0.307 -0.362 -2.202; O -1.393 1.713 -0.474; O -0.224 0.319 2.226; O 1.391 -1.739 0.385; H 4.698 2.090 -0.802; H -4.460 -2.517 -0.938; H -0.369 -0.899 -2.650; H 0.407 0.444 -2.739; H -0.969 2.568 -0.663; H -2.058 1.892 0.212; H 0.223 1.093 2.608; H -1.138 0.346 2.560; H 0.988 -2.624 0.356; H 1.870 -1.693 1.231", "forms_compared_with_outer_waters": {"about": "Each is from its own search, and as DFT left it. Their free energies are by ωB97M-V and the learned potential's vibrations, and are unsure by about 10 kJ/mol. ", "forms": [{"form": "[In(C₃H₄N₂)₂(H₂O)₄]³⁺", "spin": "singlet", "shape": "octahedral", "donors": {"ring N of C₃H₄N₂": 2, "H₂O": 4}, "the_ligands'_movable_protons_are_on": {"ring N": 2}, "free_energy_kJ_per_mol": 0}, {"form": "[In(C₃H₄N₂)₂(H₂O)₅]³⁺", "spin": "singlet", "shape": "pentagonal bipyramidal", "donors": {"ring N of C₃H₄N₂": 2, "H₂O": 5}, "the_ligands'_movable_protons_are_on": {"ring N": 2}, "free_energy_kJ_per_mol": 31}]}, "its_clusters_with_outer_waters": [{"hydrogen_bonds_given_to_the_outer_waters": 9, "hydrogen_bonds_taken_from_them": 0, "ωB97M-V_charge_on_them_e": 0.73, "B3LYP-D4_bonds_to_the_centre_Å": {"ring N of C₃H₄N₂": [2.192, 2.2], "H₂O": [2.204, 2.232, 2.234, 2.242]}, "ωB97M-V_chemical_potential_less_that_with_no_outer_waters_kJ_per_mol": -60.2}], "the_first_cluster's_B3LYP-D4_atoms_Å": "In 0.000 0.000 0.000; C 1.743 2.684 0.310; C 2.940 3.235 -0.064; N 3.565 2.284 -0.842; C 2.771 1.204 -0.930; N 1.654 1.418 -0.240; H 0.950 3.100 0.926; H 3.394 4.199 0.150; H 3.020 0.304 -1.486; C -3.127 -2.919 0.966; C -1.883 -2.369 1.154; N -1.693 -1.392 0.196; C -2.791 -1.354 -0.552; N -3.674 -2.262 -0.113; H -3.658 -3.703 1.499; H -1.128 -2.601 1.899; H -2.966 -0.692 -1.396; O 0.232 -0.601 -2.139; O -1.391 1.685 -0.288; O -0.024 0.342 2.205; O 1.497 -1.625 0.380; H 4.480 2.377 -1.283; H -4.600 -2.393 -0.548; H 0.412 -1.576 -2.165; H -0.557 -0.428 -2.722; H -1.519 2.022 -1.211; H -2.304 1.591 0.117; H 0.432 -0.416 2.651; H -0.961 0.352 2.566; H 1.330 -2.389 -0.226; H 1.466 -1.929 1.323; O -4.353 -1.224 -3.952; H -3.492 -0.760 -3.825; H -4.817 -0.710 -4.630; O -5.873 -1.790 -1.775; H -6.690 -2.220 -2.068; H -5.358 -1.581 -2.598; O -3.732 1.502 0.912; H -4.035 2.397 1.199; H -4.518 1.072 0.488; O -1.863 0.012 -3.723; H -1.544 0.003 -4.640; H -1.925 0.969 -3.484; O -5.998 0.475 -0.208; H -5.996 -0.340 -0.765; H -6.659 0.308 0.481; O -2.541 0.359 3.070; H -3.044 0.723 2.297; H -2.822 -0.567 3.136; O -0.278 -3.909 4.063; H -0.452 -4.594 3.397; H -1.159 -3.588 4.313; O 1.268 -1.912 3.046; H 2.071 -1.873 3.587; H 0.711 -2.637 3.429; O -4.559 3.980 1.774; H -4.018 4.298 2.514; H -4.477 4.673 1.099; O -1.841 2.595 -2.809; H -2.644 3.138 -2.871; H -1.133 3.143 -3.185; O 0.823 -3.209 -1.703; H 1.463 -3.718 -2.222; H 0.016 -3.779 -1.616; O -1.427 -4.694 -1.392; H -2.133 -4.370 -1.974; H -1.747 -4.503 -0.495"}, {"species": "[In(C₃H₄N₂)₂(OH)(H₂O)₃]²⁺", "spin": "singlet", "coordination_number": 6, "shape": "octahedral", "opposite_each_other": ["H₂O and H₂O", "H₂O and ring N of C₃H₄N₂", "OH and ring N of C₃H₄N₂"], "bonds_to_the_centre": [{"donor": "ring N of C₃H₄N₂", "B3LYP-D4_lengths_Å": [2.194, 2.216], "ωB97M-V_bond_orders": [0.41, 0.39]}, {"donor": "OH", "B3LYP-D4_lengths_Å": [2.065], "ωB97M-V_bond_orders": [0.59]}, {"donor": "H₂O", "B3LYP-D4_lengths_Å": [2.303, 2.304, 2.316], "ωB97M-V_bond_orders": [0.26, 0.26, 0.25]}], "ωB97M-V_charges_e": {"In": 1.55, "C₃H₄N₂, on average": 0.3, "H₂O, on average": 0.16, "OH": -0.62}, "the_ligands'_movable_protons_are_on": {"ring N": 2}, "most_positive_proton": {"on": "O", "ωB97M-V_charge_e": 0.437, "B3LYP-D4_bond_length_Å": 0.972}, "ωB97M-V_levels_eV": {"highest filled": -9.454, "lowest empty": 0.213}, "ωB97M-V_dipole_D": 6.18, "ωB97M-V_SMD_solvation_energy_kJ_per_mol": -783.8, "B3LYP-D4_zero_point_energy_kJ_per_mol": 610.8, "symmetry_number": 1, "searched": {"relaxations by the learned potential": 220, "constitutions ranked by DFT": 12, "forms that DFT began to relax": 9}, "other_forms": [{"form": "[In(C₃H₄N₂)₂(OH)(H₂O)₄]²⁺", "spin": "singlet", "shape": "pentagonal bipyramidal", "donors": {"ring N of C₃H₄N₂": 2, "H₂O": 4, "OH": 1}, "the_ligands'_movable_protons_are_on": {"ring N": 2}, "free_energy_above_it_with_no_outer_waters_kJ_per_mol": {"ωB97M-V": 23.5, "PBE0-D3(BJ)": 29.0, "r²SCAN-D4": 23.0, "LC-ωPBE-D3(BJ)": 31.6}}, {"form": "[In(C₃H₄N₂)₂(OH)(H₂O)₂]²⁺", "spin": "singlet", "shape": "trigonal bipyramidal", "donors": {"ring N of C₃H₄N₂": 2, "OH": 1, "H₂O": 2}, "the_ligands'_movable_protons_are_on": {"ring N": 2}, "free_energy_above_it_with_no_outer_waters_kJ_per_mol": {"ωB97M-V": 15.0, "PBE0-D3(BJ)": 9.7, "r²SCAN-D4": 19.5, "LC-ωPBE-D3(BJ)": 8.9}}], "B3LYP-D4_harmonic_wavenumbers_cm⁻¹": "12 30 49 51 61 70 82 88 96 104 106 119 141 144 149 157 164 187 193 204 222 272 296 299 420 435 465 509 589 594 599 623 624 654 656 690 690 764 766 807 863 864 893 894 932 932 964 965 1074 1076 1101 1104 1139 1141 1206 1207 1283 1286 1374 1375 1460 1462 1541 1546 1577 1581 1584 1585 1590 3275 3277 3282 3286 3295 3296 3589 3590 3734 3736 3738 3801 3808 3811 3814", "B3LYP-D4_atoms_Å": "In 0.000 0.000 0.000; C 4.240 -1.044 -0.526; C 3.121 -0.842 0.238; N 2.077 -0.488 -0.598; C 2.551 -0.476 -1.841; N 3.854 -0.808 -1.828; H 5.255 -1.330 -0.266; H 2.991 -0.925 1.314; H 1.988 -0.237 -2.740; C 0.209 -3.790 2.157; C 0.405 -2.992 1.062; N -0.070 -1.725 1.353; C -0.543 -1.754 2.597; N -0.387 -2.987 3.106; H 0.436 -4.836 2.344; H 0.850 -3.231 0.100; H -0.989 -0.920 3.134; O -0.848 -1.394 -1.627; O -2.136 0.408 0.796; O 0.779 1.224 1.789; O -0.337 1.667 -1.170; H -2.584 1.115 0.303; H -1.525 -2.029 -1.336; H 0.489 1.932 -1.600; H 0.895 2.164 1.566; H -0.668 -3.274 4.043; H 4.452 -0.871 -2.652; H -1.250 -0.903 -2.364; H 0.201 1.214 2.570; H -2.741 -0.353 0.769", "forms_compared_with_outer_waters": {"about": "Each is from its own search, and as DFT left it. Their free energies are by ωB97M-V and the learned potential's vibrations, and are unsure by about 10 kJ/mol. ", "forms": [{"form": "[In(C₃H₄N₂)₂(OH)(H₂O)₃]²⁺", "spin": "singlet", "shape": "octahedral", "donors": {"ring N of C₃H₄N₂": 2, "H₂O": 3, "OH": 1}, "the_ligands'_movable_protons_are_on": {"ring N": 2}, "free_energy_kJ_per_mol": 0}, {"form": "[In(C₃H₄N₂)₂(OH)(H₂O)₄]²⁺", "spin": "singlet", "shape": "pentagonal bipyramidal", "donors": {"ring N of C₃H₄N₂": 2, "H₂O": 4, "OH": 1}, "the_ligands'_movable_protons_are_on": {"ring N": 2}, "free_energy_kJ_per_mol": 20}]}, "its_clusters_with_outer_waters": [{"hydrogen_bonds_given_to_the_outer_waters": 8, "hydrogen_bonds_taken_from_them": 2, "ωB97M-V_charge_on_them_e": 0.43, "B3LYP-D4_bonds_to_the_centre_Å": {"ring N of C₃H₄N₂": [2.207, 2.219], "OH": [2.129], "H₂O": [2.225, 2.257, 2.271]}, "ωB97M-V_chemical_potential_less_that_with_no_outer_waters_kJ_per_mol": -33.5}], "the_first_cluster's_B3LYP-D4_atoms_Å": "In 0.000 0.000 0.000; C 4.208 -1.037 -0.768; C 3.149 -0.774 0.064; N 2.043 -0.492 -0.713; C 2.425 -0.583 -1.986; N 3.726 -0.910 -2.052; H 5.242 -1.298 -0.562; H 3.103 -0.770 1.150; H 1.789 -0.421 -2.854; C 0.360 -3.604 2.468; C 0.512 -2.901 1.300; N 0.058 -1.612 1.507; C -0.357 -1.539 2.770; N -0.188 -2.725 3.376; H 0.592 -4.634 2.726; H 0.909 -3.222 0.342; H -0.773 -0.659 3.253; O -0.879 -1.513 -1.426; O -2.028 0.501 0.890; O 0.839 1.459 1.455; O -0.364 1.504 -1.462; H -2.263 1.406 0.590; H -1.560 -2.105 -0.998; H 0.442 2.000 -1.669; H 1.085 2.318 1.010; H -0.426 -2.936 4.364; H 4.269 -1.045 -2.926; H -1.332 -1.041 -2.166; H 0.223 1.712 2.208; H -2.802 -0.054 0.613; O -4.267 -0.719 -0.033; H -5.048 -0.618 0.532; H -4.367 -0.057 -0.764; O -4.177 1.218 -1.950; H -3.440 0.896 -2.530; H -4.920 1.405 -2.543; O 1.493 3.752 0.221; H 2.030 4.338 0.775; H 0.700 4.289 -0.032; O -0.752 5.184 -0.488; H -1.447 4.497 -0.595; H -0.658 5.587 -1.364; O 5.261 -1.292 -4.398; H 5.265 -0.525 -4.992; H 4.953 -2.027 -4.954; O -2.739 -2.998 -0.212; H -3.383 -2.262 -0.092; H -2.405 -3.193 0.678; O -2.607 3.779 2.120; H -2.574 3.494 1.180; H -3.517 3.604 2.403; O -1.926 0.306 -3.174; H -1.703 0.377 -4.114; H -1.260 0.867 -2.670; O -0.797 -3.374 6.058; H -1.730 -3.252 6.296; H -0.309 -2.843 6.708; O -0.771 2.174 3.421; H -0.273 2.751 4.043; H -1.448 2.757 3.001; O -2.361 2.914 -0.528; H -1.566 2.438 -0.929; H -3.128 2.580 -1.036; O 0.681 3.754 5.205; H 0.900 4.622 4.830; H 1.543 3.353 5.399"}], "notes_on_the_results": {"doubts": ["[In(C₃H₄N₂)₂(OH)(H₂O)₃]²⁺: In a cluster with outer waters: It has an imaginary wavenumber of 105i cm⁻¹, which was counted as real, so it may not be a minimum."]}, "run_times": ["a search by a learned potential (OrbMol-v2, with a cheap continuum), with single points by B3LYP-D4 in C-PCM water in PySCF (34 atoms): 408 s on 16 vCPUs (Intel Xeon).", "relaxation of the likeliest forms by B3LYP-D4 in C-PCM water, in PySCF, 3 runs (33 to 34 atoms): 82 to 1,642 s each on 16 vCPUs (AMD EPYC, Intel Xeon).", "a search by a learned potential (OrbMol-v2, with a cheap continuum), with single points and forces by B3LYP-D4 in C-PCM water in PySCF, 3 runs (33 to 34 atoms): 817 to 1,103 s each on 16 vCPUs (AMD EPYC).", "a search by a learned potential (OrbMol-v2, with a cheap continuum), with single points by B3LYP-D4 in C-PCM water in PySCF (3 atoms): 18 s on 8 vCPUs (AMD EPYC).", "relaxation of the likeliest forms by B3LYP-D4 in C-PCM water, in PySCF (3 atoms): 17 s on 4 vCPUs (AMD EPYC).", "vibrations by B3LYP-D4 in C-PCM water, in PySCF (3 atoms): 5 s on 4 vCPUs (AMD EPYC).", "def2-TZVPD single points in PySCF, in four functionals in SMD water, and in ωB97M-V also in C-PCM and a vacuum (3 atoms): 11 s on 4 vCPUs (AMD EPYC).", "def2-TZVPD single points in PySCF, in four functionals in SMD water, and in ωB97M-V also in C-PCM and a vacuum, 8 runs (27 to 34 atoms): 644 to 1,192 s each on 8 vCPUs (AMD EPYC).", "vibrations by B3LYP-D4 in C-PCM water, in PySCF, 3 runs (27 to 31 atoms): 1,141 to 1,788 s each on 16 vCPUs (AMD EPYC).", "vibrations by B3LYP-D4 in C-PCM water, in PySCF, 2 runs (33 to 34 atoms): 889 to 1,313 s each on 32 vCPUs (AMD EPYC).", "a search of outer waters by a learned potential (OrbMol-v2, with a cheap continuum), 4 runs (66 to 70 atoms): 1,390 to 2,005 s each on 32 vCPUs (AMD EPYC).", "relaxation with outer waters by B3LYP-D4 in C-PCM water, in PySCF, 4 runs (66 to 70 atoms): 1,119 to 1,980 s each on 32 vCPUs (AMD EPYC, Intel Xeon).", "def2-TZVPD single points in PySCF, in three functionals in SMD water, 2 runs (66 to 67 atoms): 1,237 to 1,656 s each on 32 vCPUs (AMD EPYC).", "def2-TZVPD single points in PySCF, in three functionals in SMD water, 2 runs (69 to 70 atoms): 1,120 to 1,151 s each on 60 vCPUs (Intel Xeon).", "vibrations with outer waters by B3LYP-D4 in C-PCM water, in PySCF, 8 runs (66 to 67 atoms): 3,003 to 6,020 s each on 32 vCPUs (AMD EPYC, Intel Xeon).", "a search for forms with more bound waters by a learned potential (OrbMol-v2, with a cheap continuum), with single points by B3LYP-D4 in C-PCM water in PySCF (33 atoms): 152 s on 8 vCPUs (Intel Xeon)."]}